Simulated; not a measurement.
{"formula": "Ba2Ag15Ga2", "space_group": "R-3m", "property": "relaxed structure and formation energy", "method": {"name": "r²SCAN", "program": "dft", "known_error": "On alloys and other crystals with few anions or none in our tests, it missed measured formation enthalpies by 0.05 eV per atom and volumes by 1.5% on average. Its competing phases and elements may have used any of our builds. Put on one zero, their energies agreed within 0.13 meV per atom in nine of ten, but about one magnetic run in fifty ended in another state."}, "notes": ["A learned potential took the relaxation's first steps, and DFT finished it. No distortion of lower symmetry was looked for, except any that an order of spins or orbitals brings, so the crystal may be unstable against one.", "The hull is built from a list of measured and predicted phases of these elements, in the same method. Most of those were relaxed by a learned potential and then loosely by DFT, which in a few left the potential's cell as it was.", "In our tests the cohesive energies of 22 transition metals missed by 0.4 eV per atom on average, and a compound carries its elements' errors in proportion.", "The states at the Fermi level are averaged over about 0.1 eV.", "A label such as Ag1 counts that element's sites, in the structure's order.", "The formation energy is relative to bcc Ba, fcc Ag and α-Ga.", "Our list of phases has no other structure of this formula, so none was compared."], "structure": {"cell": {"a": 9.794, "c": 14.165}, "sites": [["Ba", "6c", 0, 0, 0.3414], ["Ag", "9d", 0.5, 0, 0.5], ["Ag", "18f", 0.3007, 0, 0], ["Ag", "18h", 0.1642, 0.8358, 0.1778], ["Ga", "6c", 0, 0, 0.09]], "relaxed_in": "r²SCAN", "before_relaxation": {"source": "a calculated one from the Alexandria database", "space_group": "R-3m", "cell": {"a": 9.884, "c": 14.378}, "sites": [["Ba", "6c", 0, 0, 0.3411], ["Ag", "9d", 0.5, 0, 0.5], ["Ag", "18f", 0.3015, 0, 0], ["Ag", "18h", 0.165, 0.835, 0.1775], ["Ga", "6c", 0, 0, 0.0908]]}}, "values": {"formation_energy_eV_per_atom": -0.092, "energy_above_hull_meV_per_atom": 57, "cohesive_energy_eV_per_atom": 2.87, "band_gap_eV": 0.0, "states_at_fermi_level_per_eV_per_atom": 0.4, "unenhanced_sommerfeld_coefficient_mJ_per_K2_per_mol_of_atoms": 0.95, "density_g_per_cm3": 8.6, "volume_Å3_per_atom": 20.64, "magnetic_order": "none", "dimensions_of_bonding": 3, "is_polar": false, "nearest_neighbours_Å": {"Ga–Ga": 2.55, "Ag–Ag": 2.8, "Ba–Ag": 3.44}, "neighbours": {"Ba": "18 Ag at 3.44 to 3.76 Å and 1 Ga at 3.56 Å", "Ag1": "8 Ag (4 at 2.80 and 4 at 2.81 Å), 2 Ga at 3.03 Å and 2 Ba at 3.76 Å [icosahedron]", "Ag2": "8 Ag (2 at 2.80, 2 at 2.93 and 4 at 2.94 Å), 2 Ga at 3.21 Å and 2 Ba at 3.44 Å", "Ag3": "8 Ag at 2.81 to 2.94 Å, 1 Ga at 3.05 Å and 3 Ba (1 at 3.55, 1 at 3.62 and 1 at 3.74 Å) [distorted icosahedron]", "Ga": "1 Ga at 2.55 Å, 12 Ag (3 at 3.03, 3 at 3.05 and 6 at 3.21 Å) and 1 Ba at 3.56 Å"}, "lowest_mixture_of_other_formulas": [{"formula": "BaAg13", "space_group": "Fm-3c", "share_of_atoms": 0.706, "formation_energy_eV_per_atom": -0.075, "structure_is_by_analogy": true}, {"formula": "BaAgGa3", "space_group": "Cmcm", "share_of_atoms": 0.175, "formation_energy_eV_per_atom": -0.433, "structure_is_by_analogy": true}, {"formula": "BaAg5", "space_group": "P6/mmm", "share_of_atoms": 0.118, "formation_energy_eV_per_atom": -0.164, "structure_is_from": "the Materials Project"}], "energy_above_that_mixture_meV_per_atom": 57}, "notes_on_the_results": {"notes": ["No lower state came from starting with parallel spins."]}, "run_times": {"relaxation_and_ground_state": ["The learned potential PET-MAD, first guess at the structure, which DFT may not use (19 atoms): 13 s on 4 vCPUs (AMD EPYC).", "r²SCAN single point, 2 runs (19 atoms): 24 s (108 k-points, light settings) and 37 s (3×3×3 k-mesh, spin-polarised) on 4 vCPUs (Intel Xeon).", "r²SCAN single point, 3 runs (19 atoms): from 20 s to 25 s (both of those: 108 k-points, spin-polarised, light settings) on 16 vCPUs (Intel Xeon), summing to 67 s.", "r²SCAN relaxation (19 atoms, 108 k-points, 5 steps): 15 s on 16 vCPUs (Intel Xeon).", "r²SCAN single point with band energies (19 atoms, 112 k-points, bands at 101 k-points): 47 s on 16 vCPUs (Intel Xeon).", "Together these used 39 vCPU-minutes."]}}